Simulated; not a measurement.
{"formula": "Li4ScPu3Se8", "space_group": "R-3m", "property": "orbital make-up of the electronic states", "method": {"name": "r²SCAN, with Löwdin's projections of the states", "program": "our DFT code", "known_error": "In our tests on 61 crystals, our DFT code and VASP agreed within 0.05 eV on a centre and 1 point on a share nine times in ten, but another choice of orbitals often changes a share by 10 to 60% of itself, and typically moves a centre by 0.1 eV, or by 0.3 for an early metal's d and 0.7 for a metal's p."}, "notes": ["Our DFT code projects the states on free atoms' orbitals, made orthogonal by Löwdin's method, and our own script averages over energy, so counts and shares are approximate.", "A shell's centre is the mean energy of the middle 80% of its filled states, over all its element's atoms, and its marks are the means around their 10% and 90% points. Its count includes its share of the bonds, so a formally empty shell has one too.", "In reality the 5f states of Pu are much changed by spin–orbit coupling and by correlation, which are left out, so their figures are only a rough guide.", "The shares of the highest filled and the lowest empty state are means over any states that are degenerate with them. Those within 0.3 eV can differ, since a flatter band nearby can outweigh that state.", "The rest of the states lies in shells that aren't named, such as most elements' outer s, or in no orbital, as between the atoms. Most metals' empty p shells aren't projected on, so their neighbours' counts and shares take in part of that weight.", "The d shells of Sc and Pu are wide enough to take in part of the neighbours' states, so their weight in the filled states can be too high.", "These states are calculated without spin–orbit coupling, which would split Se 4p.", "The remaining notes are on the crystal's structure and ground state.", "A partly filled 5f shell has several states in r²SCAN, and a calculation can end in one that is up to 0.1 eV per atom above the lowest, with another gap and another ranking of the magnetic orders.", "r²SCAN puts the filled 5f levels of plutonium too high and the empty ones too low, so the real gap may be much wider than r²SCAN's.", "With spin–orbit coupling a gap in r²SCAN is usually too narrow, so it needn't be nearer the real one than the gap without.", "r²SCAN can choose the wrong magnetic order, or give one to a crystal that really has none."], "caution": "The crystal's structure or ground state is in some doubt; see the notes after the results.", "structure": {"cell": {"a": 8.197, "c": 19.381}, "sites": [["Li", "3a", 0, 0, 0], ["Li", "9e", 0.5, 0, 0], ["Sc", "3b", 0, 0, 0.5], ["Pu", "9d", 0.5, 0, 0.5], ["Se", "6c", 0, 0, 0.253], ["Se", "18h", 0.1587, 0.8413, 0.5828]], "relaxed_in": "r²SCAN", "starting_structure": "a calculated one from the Alexandria database"}, "values": {"filled_shells": {"Sc 3d": {"electrons_per_atom": 1.6, "centre_eV": null, "lower_mark_eV": null, "upper_mark_eV": -1.6}, "Pu 6d": {"electrons_per_atom": 2.1, "centre_eV": null, "lower_mark_eV": null, "upper_mark_eV": -1.9}, "Pu 5f": {"electrons_per_atom": 5.3, "centre_eV": -0.72, "lower_mark_eV": -2.1, "upper_mark_eV": -0.1}, "Se 4p": {"electrons_per_atom": 4.7, "centre_eV": -2.7, "lower_mark_eV": -4.0, "upper_mark_eV": -1.5}}, "shares_within_0.3_eV_of_the_valence_band_top_percent": {"Pu 5f": 93, "Se 4p": 5, "Pu 6d": 1, "Sc 3d": 1, "the rest": 1}, "shares_within_0.3_eV_of_the_conduction_band_bottom_percent": {"Pu 5f": 84, "Se 4p": 7, "Pu 6d": 4, "Sc 3d": 3, "the rest": 2}, "shares_of_the_highest_filled_state_percent": {"Pu 5f": 95, "Se 4p": 4}, "shares_of_the_lowest_empty_state_percent": {"Pu 5f": 86, "Pu 6d": 6, "Sc 3d": 4, "Se 4p": 2, "the rest": 1}, "other_spins_edge_below_the_valence_band_top_eV": 1.12, "other_spins_edge_above_the_conduction_band_bottom_eV": 0.55, "top_and_bottom_have_opposite_spins": false}, "ground_state": {"method": "r²SCAN", "program": "our DFT code", "energy_above_hull_meV_per_atom": 6, "magnetic_order": "ferromagnetic", "kind_of_order_is_decided_in_this_method": false}, "notes_on_the_results": {"notes": ["Part of Sc 3d lies far down, among the s bands, which pull its lower mark down to −7.8 eV, and can pull its centre too, which comes out at −2.85 eV, so neither is given as a value.", "Part of Pu 6d lies far down, among the s bands, which pull its lower mark down to −12.8 eV, and can pull its centre too, which comes out at −4.64 eV, so neither is given as a value.", "Energies are from the valence-band top, and states are counted down to −12 eV, or −17 for Sc 3d, Pu 6d and Se 4p. A shell may have gaps between its marks, so its centre is a mean and needn't be a level. Weight in a distant band can pull a mark far out, and the centre too.", "The remaining notes are on the crystal's structure and ground state.", "The ground state's moments on plutonium are the spins alone, without the orbital moments that spin–orbit coupling brings. The real moments on plutonium, and their order, may be quite different, or they may vanish.", "The magnetic order is undecided, since the lowest states are too close to rank with confidence."]}, "run_times": {"this_property": ["Our DFT code, r²SCAN single point with density of states (16 atoms, 5×5×5 k-mesh, 9×9×9 k-mesh for the density of states, spin-polarised): 1.9 min on 16 vCPUs (Intel Xeon)."]}}